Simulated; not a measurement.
{"formula": "Ti2Pt2SnSi", "space_group": "Pm", "property": "point defect", "of": {"defect": "Ga on Si's site", "site": ["Si", "1a", 0.2455, 0, 0.243]}, "method": {"name": "HSE06 supercell at one k-point, with the atoms held where r²SCAN left them after a search in PBEsol, and corrected for its size", "program": "VASP 6.6.1, with our DFT code for the band gap and the permittivities, and pydefect 0.10.1 for the correction"}, "notes": ["This method can miss carriers that trap themselves on low-spin Co in its oxides, so it may miss one on Pt here, and a shallow level may in truth be deep.", "Only the nearest neighbours are listed, so longer bonds may be left out.", "A shallow level's depth isn't the hybrid's own, since the model takes its mass and permittivity from the study in r²SCAN.", "The remaining notes are on the crystal's structure and ground state.", "In an intermetallic compound, boride, carbide or silicide of a transition metal, the gap in r²SCAN can be too wide as well as too narrow.", "With spin–orbit coupling a gap in r²SCAN is usually too narrow, so it needn't be nearer the real one than the gap without."], "caution": "Some of these results are doubtful; see the notes after them.", "values": {"host_band_gap_eV": 1.43, "stable_charges": [0, -1], "transition_levels": [{"charges": "0/-1", "above_valence_band_eV": 0.03, "below_conduction_band_eV": 1.41, "kind": "shallow acceptor"}]}, "structure": {"cell": {"a": 10.441, "b": 4.257, "c": 10.469, "beta": 109.44}, "sites": [["Ti", "1a", 0, 0, 0], ["Ti", "1a", 0.2426, 0, 0.7536], ["Ti", "1a", 0.4903, 0, 0.4848], ["Ti", "1a", 0.751, 0, 0.2467], ["Ti", "1b", 0.1201, 0.5, 0.3632], ["Ti", "1b", 0.3687, 0.5, 0.1199], ["Ti", "1b", 0.627, 0.5, 0.8765], ["Ti", "1b", 0.8658, 0.5, 0.6202], ["Pt", "1a", 0.239, 0, 0.9987], ["Pt", "1a", 0.4962, 0, 0.7466], ["Pt", "1a", 0.7326, 0, 0.4838], ["Pt", "1a", 0.9999, 0, 0.2391], ["Pt", "1b", 0.1178, 0.5, 0.6361], ["Pt", "1b", 0.3673, 0.5, 0.357], ["Pt", "1b", 0.635, 0.5, 0.1321], ["Pt", "1b", 0.882, 0.5, 0.8826], ["Sn", "1a", 0.4977, 0, -0.0001], ["Sn", "1a", 0.7478, 0, 0.7452], ["Sn", "1a", 0.9951, 0, 0.4955], ["Sn", "1b", 0.3669, 0.5, 0.6165], ["Si", "1a", 0.2455, 0, 0.243], ["Si", "1b", 0.1203, 0.5, 0.8757], ["Si", "1b", 0.619, 0.5, 0.3671], ["Si", "1b", 0.875, 0.5, 0.1223]], "relaxed_in": "r²SCAN", "starting_structure": "a calculated one from the Open Quantum Materials Database"}, "ground_state": {"method": "r²SCAN", "program": "our DFT code", "energy_above_hull_meV_per_atom": 27, "magnetic_order": "none"}, "notes_on_the_results": {"notes": ["Charges from +1 to −1 were calculated, in a supercell of 72 atoms whose images lie 10.4 Å apart. There, at one mean-value k-point, away from Γ, VASP relaxed ten defect structures with PBEsol, and then, with r²SCAN, the best at each charge that the defect held. A relaxation stops, often at its first step in the second functional, once it is predicted to gain under 4 meV more in the first or 8 meV in the second, and that gain is counted. One that runs out of steps may have up to 50 meV left. The size correction (after Kumagai and Oba) uses a static permittivity of 23. Of three sites it is on the one that is lowest at a charge of −1, by 0.04 and 0.08 eV in PBEsol. Its other charges were started only there, and on another site its levels may differ. Of the four sites that Si has, only three were calculated.", "VASP then ran HSE06 on two of the defect's structures and on the perfect cell, with the atoms held. Those are the states that were stable in r²SCAN or might become so, and the hybrid hasn't tested any other charge. The valence-band top is the perfect cell's highest level, moved by r²SCAN's step from its k-point to the true top, and the gap of 1.4 eV is HSE06's by our DFT code. These values leave out spin–orbit coupling, which narrows the ground state's gap by 0.12 eV.", "As the Fermi level rises through the gap, the defect's charge goes from 0 to −1. (0/−1) is shallow: no deeper state of its hole was found, and a hydrogen-like model with a calculated band mass of 0.98 free-electron masses binds it by roughly 0.025 eV. No positive state was found to be stable in the gap.", "Counting from the valence-band top, the study from r²SCAN's energies, in the same gap, has (0/−1) shallow, about 0.025 eV from the valence-band top by a hydrogen-like model.", "At a charge of −1, it has 4 Pt at 2.62 Å and 6 Ti at 2.92 to 2.98 Å, where Si had 4 Pt at 2.54 to 2.56 Å and 6 Ti at 2.94 to 2.99 Å.", "In HSE06 some of the charge is in a band at a charge of 0, so that state is left out.", "These further numbers aren't settled. A state at a charge of 0 isn't counted, since some of the charge is in a band. If it is counted, then by HSE06's own states, at 0 and −1, (0/−1) lies 0.05 eV above the valence-band top. The energy of so spread a hole depends on the cell. At its one k-point, the perfect crystal's highest filled level lies 0.17 eV below the valence-band top, and the hole gains up to 0.10 eV by exchange with itself.", "The remaining notes are on the crystal's structure and ground state.", "The ground state's band edges weren't searched for again with spin–orbit coupling, so its gap with that may be too wide."], "on_the_method": {"known_error": "Only two deep acceptors' levels were checked, which were 0.06 and 0.13 eV deeper than measured."}}, "run_times": {"this_property": ["Our DFT code, r²SCAN single point (24 atoms, 24 k-points): 27 s on 4 vCPUs (AMD EPYC).", "Our DFT code, HSE06 single point with band energies (24 atoms, 48 k-points, bands at 1 k-point): 5.6 min on 32 vCPUs (Intel Xeon).", "Our DFT code, r²SCAN single point with band energies (24 atoms, 48 k-points, bands at 4 k-points): 14 s on 16 vCPUs (AMD EPYC).", "Our DFT code, r²SCAN DFPT Γ-point phonons, permittivity and Born charges with their ground state (24 atoms, 60 k-points, further k-points of its own for the field's response): 6.5 min on 16 vCPUs (AMD EPYC).", "pydefect, finite-size charge corrections, 10 runs: 2 s each on 4 vCPUs (AMD EPYC), summing to 20 s.", "Its runs, timed or not, include those on the perfect crystal, and the semilocal search for the defect's structures."]}}